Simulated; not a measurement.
{"material": "amorphous Ti₈₅La₁₀Zr₅ oxide", "nominal_atomic_percent": {"La": 3.39, "O": 66.1, "Ti": 28.81, "Zr": 1.69}, "how_its_cells_were_made": "The learned potential PET-MAD-S 1.6 cooled 6 melts of about 100 atoms (starting temperature 2900 to 3100 K) at 64 to 69 K/ps, with its pressure corrected to DFT's, to 45% of their starting temperature, and then to 300 K in a few ps. VASP, in r²SCAN+rVV10 without spin, then relaxed each glass's atoms and volume at 0 K. Springs kept the hot anions from pairing. So fast a quench leaves more disorder than a real glass has, and the composition may really crystallise or unmix.", "cell": "Number 6 of 6. One cell's values scatter about the glass's.", "atoms_in_the_cell": {"La": 2, "O": 65, "Ti": 29, "Zr": 2}, "structure": {"method": "A learned potential's quench, last relaxed in r²SCAN+rVV10 by our DFT code.", "cubic_cell_side_angstrom": 10.394, "positions_angstrom": {"La": [[3.87, 2.61, 1.04], [8.1, 5.0, 5.63]], "O": [[0.99, 1.73, 4.07], [7.21, 6.71, 9.22], [1.62, 0.0, 8.42], [5.42, 1.11, 0.04], [6.99, 2.76, 6.07], [9.9, 1.17, 6.96], [4.53, 1.46, 5.41], [1.58, 0.82, 1.68], [7.23, 3.06, 0.77], [6.8, 5.78, 1.5], [7.63, 1.68, 8.81], [6.49, 9.54, 9.33], [8.26, 3.97, 3.26], [4.74, 4.87, 10.17], [4.83, 4.26, 2.42], [2.95, 9.23, 10.25], [2.35, 10.1, 4.75], [6.7, 9.53, 2.83], [10.17, 5.56, 4.36], [1.45, 3.08, 8.24], [9.61, 3.93, 7.62], [0.49, 8.88, 0.6], [4.93, 9.38, 4.73], [10.06, 9.39, 3.41], [8.47, 8.07, 1.74], [9.75, 3.15, 10.35], [8.25, 7.31, 4.21], [2.57, 1.61, 9.92], [1.58, 3.77, 5.36], [0.9, 5.82, 6.87], [5.57, 8.0, 0.91], [3.32, 5.17, 7.8], [7.84, 0.26, 0.97], [9.3, 1.51, 2.42], [9.27, 8.42, 9.09], [10.02, 0.6, 9.74], [0.16, 6.58, 1.93], [6.2, 5.68, 4.13], [3.5, 8.3, 6.72], [4.62, 2.43, 8.0], [4.5, 7.08, 8.94], [10.13, 6.01, 9.61], [8.46, 9.66, 7.12], [4.13, 10.34, 8.03], [3.48, 6.29, 5.39], [1.94, 4.53, 0.03], [0.71, 8.63, 7.28], [1.91, 7.19, 8.9], [2.11, 1.64, 6.46], [6.08, 7.96, 6.89], [3.49, 1.73, 3.19], [5.74, 5.0, 6.78], [0.67, 3.84, 2.31], [4.11, 3.79, 5.01], [9.43, 2.95, 5.26], [8.77, 6.89, 7.07], [8.08, 0.49, 4.58], [4.52, 10.13, 1.95], [6.11, 1.99, 2.94], [2.94, 6.66, 0.93], [2.49, 5.42, 3.3], [2.33, 8.77, 2.64], [1.16, 7.52, 4.64], [6.37, 0.4, 6.84], [4.49, 7.3, 3.13]], "Ti": [[4.41, 5.31, 3.84], [6.78, 3.87, 2.26], [5.96, 0.79, 8.72], [9.95, 7.33, 3.6], [2.8, 2.28, 4.83], [9.69, 7.63, 0.44], [1.36, 0.13, 0.08], [8.46, 10.25, 2.81], [4.5, 6.33, 7.11], [5.06, 0.75, 3.61], [0.2, 4.14, 9.18], [2.63, 8.78, 8.34], [5.26, 3.13, 6.39], [3.56, 8.35, 1.4], [8.1, 1.12, 6.2], [8.47, 1.82, 0.01], [6.1, 9.91, 0.86], [1.26, 0.04, 3.36], [5.88, 6.36, 10.3], [0.12, 7.01, 7.97], [9.91, 2.92, 3.39], [1.52, 5.35, 1.74], [3.18, 5.72, 9.56], [1.45, 5.64, 5.14], [0.43, 2.82, 6.61], [5.09, 9.51, 6.51], [7.67, 8.05, 7.94], [2.88, 1.58, 8.14], [10.03, 10.01, 8.07]], "Zr": [[6.66, 7.33, 2.86], [3.13, 8.23, 4.5]]}}, "density": {"method": "The volume that VASP's r²SCAN+rVV10 gave after the learned potential's quench.", "known_error": "It was 4% from the measured density (root mean square) in 45 oxide glasses and dense films.", "g_per_cm3": 4.27}, "thermal_conductivity": {"method": "Calculated by the harmonic theory of Allen and Feldman, in r²SCAN+rVV10 without spin, by our plane-wave PAW DFT code. That relaxed the cell's atoms again at its volume, to 0.003 eV/Å, and found its force constants by perturbation theory, at 500 eV and Γ. They were interpolated to 4×4×4 wavevectors, with the long-ranged forces of the Born charges. A mode's diffusivity sums its couplings to the others by the heat flux, and we gave that sum's delta function a Gaussian's standard deviation of 1.3 meV, which is four spacings of the lower half of the modes. The modes have Bose–Einstein statistics, and the structure is frozen at every temperature. Anharmonicity, the long free paths of sound waves, any electrons' heat and a film's interfaces are left out.", "known_error": "It usually reads low, and it failed its check on films. For about 55 bulk oxide glasses at room temperature, it gave a median 0.8 of the measured value, and 0.65 to 1.1 for eight in ten. About a quarter of those were measured as diffusivities, which we multiplied by our own heat capacities. For 19 oxide and nitride films the median was 0.8 too, but that range was 0.5 to 1.6, and it predicted the changes between one laboratory's films no better than assuming none. In–Zn and In–Ga–Zn oxides read 0.45 to 0.75, and no oxide of Hf or Zr could be checked. Other temperatures are nearly unchecked, and the cold values can be much lower still, as Si₃N₄'s was at 100 K.", "cautions": ["Some of these results are doubtful; see the notes after them."], "at_300_k_w_per_m_k": 1.17, "along_x_y_and_z_at_300_k_w_per_m_k": [1.22, 1.13, 1.15], "by_temperature_w_per_m_k": {"100 K": 0.517, "150 K": 0.763, "200 K": 0.944, "250 K": 1.07, "300 K": 1.17, "400 K": 1.28, "500 K": 1.35, "600 K": 1.39}, "notes_on_the_results": {"cautions": ["In this cell, some interpolated modes away from Γ are imaginary, and are left out."]}}, "dielectric_response": {"method": "Perturbation theory in r²SCAN+rVV10 by our DFT code, on a shifted 2×2×2 mesh, with the ions' part from the harmonic modes at Γ. One soft mode can dominate that part in a cell.", "known_error": "These weren't themselves checked against measurements. In 356 oxide cells both constants were a median 2% above those of a method in VASP, whose static constant erred by about 25% against measured oxides. That one was 1.6 to 1.8 times too high for five of nine films with much La or Zr, and only 0.4 to 0.6 of the four highest measured constants, those of Nb₂O₅, SrTa₂O₆, LaLuO₃ and a bismuth borate.", "electronic_dielectric_constant": 5.46, "static_dielectric_constant": 32.8, "mean_born_charges_e": {"La": 4.82, "O": -2.63, "Ti": 5.19, "Zr": 5.52}}, "run_times": ["r²SCAN+rVV10 relaxation, perturbation theory with a field and Allen–Feldman sums in our DFT code (98 atoms): 495 s on 16 vCPUs (AMD EPYC)."]}